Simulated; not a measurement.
{"material": "monolayer ZrSe₂ on TiTe₂", "family": "contacts to monolayer semiconductors", "design": {"channel": "ZrSe2", "contact": "TiTe2", "face": null}, "system": "monolayer ZrSe₂ on TiTe₂", "channel": "ZrSe₂", "contact": "TiTe₂", "contact_structure": "1T", "contact_face": "(0001)", "method": "One unstrained sheet on a slab of the contact, relaxed in r²SCAN+rVV10 by our DFT code, with 0.1 eV of Gaussian smearing, from a structure that the learned potential PET-MAD had chosen and relaxed. The free sheet's HSE06 band edges, with spin–orbit shifts from r²SCAN in VASP, are placed by the electrostatic potential at the sheet's innermost atoms. The values are the cells' weighted mean.", "check_against_measurements": {"summary": "Against published spectra of 18 monolayers on clean conductors (such as those of Bruix et al.), hole barriers were 0.20 eV off (root mean square, and 0.64 at worst), and the change from one channel to another 0.13 eV off, while three monolayer transistors' electron barriers (Xing et al. and Liu et al.) were 0.16 to 0.63 eV under the calculated ones. The change from one contact to another is much less sure: in those spectra it was 0.23 eV off, no better than predicting no change (0.20), and in devices, mostly of thicker flakes that were calculated as one sheet, it was 0.34 eV off against 0.42, a gain that rests on one laboratory's series, with only 5 of 14 large calculated changes measured at half their size or more. One more measured contact gave no result, as its relaxation didn't settle. A later comparison, with one spectrum each of MoSSe, WSSe, PtTe₂, phosphorene, arsenene and PbI₂ (such as that of Sakano et al.), was worse: their hole barriers were 0.38 eV off (0.73 for phosphorene), and a change of channel 0.41 eV, against 0.73 for predicting none. Beyond those, only the dichalcogenides of Mo and W, PtSe₂, InSe and GaSe were compared. The other properties, the metallic compounds and most of the other contacts weren't.", "properties": {"electron barrier": {"bar": "missed, with an error of 0.23 eV in a change of contact in spectra, against 0.20 for predicting no change, though it met the bar in devices and, over all the spectra, for a change of channel", "least_change_taken_as_resolved": "0.45 eV"}, "hole barrier": {"bar": "missed, with an error of 0.23 eV in a change of contact in spectra, against 0.20 for predicting no change, though it met the bar in devices and, over all the spectra, for a change of channel", "least_change_taken_as_resolved": "0.45 eV"}}, "failed": {"a barrier's change between two contacts, against spectra": "an error in a change of 0.23 eV, against a bar of 0.40 and 0.20 for predicting no change, though it beat that against devices"}}, "limits": "This is an ideal, clean and static contact to an undoped sheet, unlike a metal that is evaporated straight onto one. The free sheet's edges are moved rigidly, which leaves out the contact's screening of the gap and the mixing of their states. Barriers read from transistors can be far lower. Only pure Fe, Co and Ni have spin, and no charge density wave is looked for, though a contact's free top layer can relax into one. The sheet can shift one thin slab's work function by up to about 0.3 eV.", "definitions": "The electron barrier is the sheet's conduction edge less the Fermi level, and the hole barrier the Fermi level less its valence edge. The spacing is between the two facing planes of atoms. The work of separation parts the two without letting either relax.", "free_sheet": {"structure": "1T", "lattice_A": [3.792, 3.792], "ionisation_energy_eV": 6.015, "electron_affinity_eV": 4.972}, "values": {"electron_barrier_eV": 0.276, "hole_barrier_eV": 0.767, "work_function_of_slab_underside_eV": 5.04, "vacuum_level_change_on_adding_sheet_eV": 0.201, "rigid_work_of_separation_J_per_m2": 0.324, "spacing_between_outer_planes_A": 3.19}, "cells": [{"contact_thickness": "2 layers", "contact_strains": [0.0022, 0.0022], "area_A2": 12.45, "weight": 1, "values": {"electron_barrier_eV": 0.276, "hole_barrier_eV": 0.767, "work_function_of_slab_underside_eV": 5.04, "vacuum_level_change_on_adding_sheet_eV": 0.201, "rigid_work_of_separation_J_per_m2": 0.324, "spacing_between_outer_planes_A": 3.19}, "largest_force_eV_per_A": 0.04, "structure_from_learned_potential": {"cell_A": [[3.792, 0.0, 0.0], [-1.896, 3.284, 0.0], [0.0, 0.0, 30.475]], "symbols": ["Zr", "Se", "Se", "Te", "Ti", "Te", "Te", "Ti", "Te"], "positions_A": [[1.92, 1.11, 21.92], [1.925, 3.308, 23.474], [3.823, 2.212, 20.343], [0.024, 0.034, 17.132], [1.923, 1.113, 15.43], [0.026, 2.218, 13.713], [0.0, 0.0, 10.424], [1.896, 1.095, 8.716], [0.0, 2.19, 7.0]]}, "structure_after_dft": {"cell_A": [[3.792, 0.0, 0.0], [-1.896, 3.284, 0.0], [0.0, 0.0, 30.475]], "symbols": ["Zr", "Se", "Se", "Te", "Ti", "Te", "Te", "Ti", "Te"], "positions_A": [[1.924, 1.118, 21.873], [1.924, 3.307, 23.44], [3.82, 2.212, 20.303], [0.016, 0.017, 17.113], [1.912, 1.102, 15.418], [0.015, 2.206, 13.726], [0.0, 0.0, 10.448], [1.896, 1.095, 8.765], [0.0, 2.19, 7.059]]}}], "notes_on_the_results": {"notes": ["in the slab's own method the sheet's conduction edge lies at +0.10 eV from the Fermi level, so with 0.1 eV of smearing electrons enter that band and hold the Fermi level there; the electron barrier uses HSE06's edge with its spin–orbit shift, which lies at +0.18 eV from that one"]}, "run_times": ["starting structure from the learned potential PET-MAD (9 atoms): 20 s on 16 vCPUs (AMD EPYC).", "r²SCAN+rVV10 relaxation in our DFT code (9 atoms): 58 s on 16 vCPUs (AMD EPYC).", "r²SCAN+rVV10 single point in our DFT code (9 atoms): 36 s on 16 vCPUs (AMD EPYC).", "r²SCAN+rVV10 single points on the whole and its two parts in our DFT code (9 atoms): 25 s on 16 vCPUs (AMD EPYC)."]}